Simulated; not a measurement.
{"formula": "Cu2MgRh4S8", "space_group": "R-3m", "property": "orbital make-up of the electronic states", "method": {"name": "r²SCAN, with Löwdin's projections of the states", "program": "our DFT code", "known_error": "In our tests on 61 crystals, our DFT code and VASP agreed within 0.05 eV on a centre and 1 point on a share nine times in ten, but another choice of orbitals often changes a share by 10 to 60% of itself, and typically moves a centre by 0.1 eV, or by 0.3 for an early metal's d and 0.7 for a metal's p."}, "notes": ["Our DFT code projects the states on free atoms' orbitals, made orthogonal by Löwdin's method, and our own script averages over energy, so counts and shares are approximate.", "A shell's centre is the mean energy of the middle 80% of its filled states, over all its element's atoms, and its marks are the means around their 10% and 90% points. Its count includes its share of the bonds, so a formally empty shell has one too.", "Energies are from the valence-band top, and states are counted down to −12 eV, or −17 for S 3p. A shell may have gaps between its marks, so its centre is a mean and needn't be a level. Weight in a distant band can pull a mark far out, and the centre too.", "The shares of the highest filled and the lowest empty state are means over any states that are degenerate with them. Those within 0.3 eV can differ, since a flatter band nearby can outweigh that state.", "The rest of the states lies in shells that aren't named, such as most elements' outer s, or in no orbital, as between the atoms. Most metals' empty p shells aren't projected on, so their neighbours' counts and shares take in part of that weight.", "The remaining notes are on the crystal's structure and ground state.", "r²SCAN puts Cu's and Ag's filled d levels too high, so such a compound's gap is typically 0.6 to 1.1 eV too narrow, and can close."], "caution": "The crystal's structure or ground state is in some doubt; see the notes after the results.", "structure": {"cell": {"a": 6.958, "c": 17.733}, "sites": [["Cu", "6c", 0, 0, 0.1402], ["Mg", "3a", 0, 0, 0], ["Rh", "3b", 0, 0, 0.5], ["Rh", "9e", 0.5, 0, 0], ["S", "6c", 0, 0, 0.2643], ["S", "18h", 0.1533, 0.8467, 0.5861]], "relaxed_in": "r²SCAN", "starting_structure": "a calculated one from the Materials Project"}, "values": {"filled_shells": {"Cu 3d": {"electrons_per_atom": 9.7, "centre_eV": -2.3, "lower_mark_eV": -4.1, "upper_mark_eV": -1.2}, "Rh 4d": {"electrons_per_atom": 7.8, "centre_eV": -2.76, "lower_mark_eV": -5.5, "upper_mark_eV": -0.8}, "S 3p": {"electrons_per_atom": 4.6, "centre_eV": -4.05, "lower_mark_eV": -6.2, "upper_mark_eV": -0.9}}, "shares_within_0.3_eV_of_the_valence_band_top_percent": {"S 3p": 53, "Rh 4d": 32, "Cu 3d": 13, "the rest": 3}, "shares_within_0.3_eV_of_the_conduction_band_bottom_percent": {"Rh 4d": 42, "S 3p": 27, "Cu 3d": 8, "the rest": 23}, "shares_of_the_highest_filled_state_percent": {"S 3p": 50, "Rh 4d": 38, "Cu 3d": 10, "the rest": 2}, "shares_of_the_lowest_empty_state_percent": {"Rh 4d": 41, "S 3p": 23, "Cu 3d": 11, "the rest": 24}}, "ground_state": {"method": "r²SCAN", "program": "our DFT code", "energy_above_hull_meV_per_atom": 59, "magnetic_order": "none"}, "notes_on_the_results": {"notes": ["The remaining notes are on the crystal's structure and ground state.", "Learned potentials relaxed some other structures of this formula and put them higher, and DFT didn't calculate them, so one may still be lower."]}, "run_times": {"this_property": ["Our DFT code, r²SCAN single point with density of states (15 atoms, 5×5×5 k-mesh, 10×10×10 k-mesh for the density of states): 20 s on 16 vCPUs (AMD EPYC)."]}}